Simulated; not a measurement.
{"material": "AlN with In on 33.3% of the cation sites, as a (0001) film at -1% biaxial strain", "series": ["AlN with 16 X on cation sites, in a cell of 48 formula units, as a film at -1% strain: the element X changes", "AlN with n In on cation sites, in a cell of 48 formula units, as a film at -1% strain: the number n changes", "AlN with 16 In on cation sites, in a cell of 48 formula units, as a film: the strain changes"], "method": "Plane-wave PAW DFT in our DFT code, with static nuclei, in a neutral periodic cell of 48 formula units, Al32In16N48. Structures were searched with the learned potential PET-MAD, which also proposed the steps, and relaxed on r²SCAN+rVV10's forces at the k-point (¼, ¼, ¼). Values in r²SCAN, PBEsol and LDA are each relaxed again in that functional, on its own lattice, and HSE06's are single points on the r²SCAN+rVV10 structures. Energies, gaps and charges are taken on four k-points that include Γ, after a search for lower electronic states, which also tries spin in the main method, and in the others if the gap is narrow. A gap is between the last filled and the first empty level there, a defect's included. The smooth cutoff is centred at 570 eV, or 510 eV in HSE06. The film is a bulk cell with no surfaces, whose plane is held at this strain from the same composition's stress-free wurtzite phase (positive is tensile). Its height is free. The cations are in one fixed quasi-random arrangement. Coordinations are Hoppe's effective ones, with their weighted bond lengths. The layered structure is the wurtzite's own cell, relaxed with each column's mean buckling held at zero, so it needn't be a minimum. Two cells' levels are lined up by the mean electrostatic potential at their N atoms. There is no vibrational, surface or interface energy.", "known_errors": ["The checks against measurements give mean differences, for r²SCAN+rVV10 unless another method is named. Our marks were set beforehand. A value's is in brackets, and changes between compositions or stresses have to be within 50% of their size, with 80% going the right way.", "The lattice constant a, against AlScN and GaScN films: 0.8% off on 13 values (mark 1%); the changes are 31% off; 9 of 9 go the right way. This met our marks.", "The ratio c/a, against AlScN, AlBN, GaScN and ZnMgO films: 0.9% off on 20 values (mark 1.5%); the changes are 33% off; 12 of 12 go the right way. This met our marks.", "The HSE06 gap, against AlScN, AlBN, AlYN and ZnMgO films: 12% off on 13 values (mark 10%); the changes are 39% off; 7 of 8 go the right way. This missed our marks.", "The dopant's share past which rock salt is lower than wurtzite, against where it first appears in films: 33% off on 4 values (mark 25%). This missed our marks. It's 49% against 35 to 40% in AlScN, 37% against 58% in ZnMgO, and 19% against 30% in AlCrN.", "Other dopants weren't checked, nor the effects of vacancies or strain.", "VASP's r²SCAN+rVV10 differs by 1% on 7 energies (of 339 meV per formula unit on average).", "In undoped crystals, on 33 energies (of 350 meV per formula unit on average), the differences from the RPA are 3% for r²SCAN+rVV10, 5% for r²SCAN, 9% for PBEsol, 6% for LDA and 4% for HSE06.", "A doped cell's stress-free phases are searched twice, the second time harder. So a lower form may remain.", "Another quasi-random arrangement of the dopants changed 36 energies between phases by 5% on average, and 27 meV per formula unit at most."], "energy_over_the_wurtzite_phase_meV_per_formula_unit": {"layered hexagonal (held flat)": {"r²SCAN+rVV10": 590.7, "r²SCAN": 583.1, "PBEsol": 561.0, "LDA": 584.1, "HSE06": 582.6, "methods_agree_on_the_sign": "yes"}}, "lowest_of_these": {"r²SCAN+rVV10": "wurtzite", "r²SCAN": "wurtzite", "PBEsol": "wurtzite", "LDA": "wurtzite", "HSE06": "wurtzite"}, "changes": {"from": "AlN with In on 33.3% of the cation sites, as a (0001) film at 0% biaxial strain", "the layered hexagonal (held flat) phase's energy over the wurtzite phase's, in meV per formula unit": {"r²SCAN+rVV10": 67.8, "r²SCAN": 63.4, "PBEsol": 66.9, "LDA": 70.9, "HSE06": 65.1, "methods_agree_on_the_sign": "yes"}, "the wurtzite phase's gap, in eV": {"r²SCAN+rVV10": 0.01, "r²SCAN": 0.01, "PBEsol": 0.0, "LDA": 0.0, "HSE06": 0.02, "methods_agree_on_the_sign": "too close to tell"}, "the wurtzite phase's last filled and first empty levels, in eV": {"HSE06": [0.02, 0.04]}}, "phases": {"wurtzite": {"search": "PET-MAD relaxed 17 starts, of which 17 kept this phase, and r²SCAN+rVV10 refined 1.", "r²SCAN+rVV10": {"a_A": 3.209, "c_A": 5.258, "c_over_a": 1.638, "mean_u": 0.3767, "least_and_most_buckling_of_a_column_A": [0.47, 0.77], "volume_per_cation_site_A3": 23.45, "by_element": {"Al": {"coordination": 4.0, "bond_A": 1.899, "bader_charge_e": 2.5}, "In": {"coordination": 4.0, "bond_A": 2.119, "bader_charge_e": 1.55}, "N": {"coordination": 3.7, "bond_A": 1.942, "bader_charge_e": -2.18}}, "mean_stress_in_the_plane_GPa": -4.1}, "r²SCAN": {"a_A": 3.215, "c_A": 5.266}, "PBEsol": {"a_A": 3.214, "c_A": 5.27}, "LDA": {"a_A": 3.187, "c_A": 5.229}, "gap_eV": {"r²SCAN+rVV10": 2.46, "r²SCAN": 2.47, "PBEsol": 1.98, "LDA": 2.15, "HSE06": 3.25}}, "layered hexagonal (held flat)": {"r²SCAN+rVV10": {"a_A": 3.209, "c_A": 5.062, "c_over_a": 1.577, "mean_u": 0.5, "least_and_most_buckling_of_a_column_A": [0.0, 0.0], "volume_per_cation_site_A3": 22.58, "by_element": {"Al": {"coordination": 3.3, "bond_A": 1.809, "bader_charge_e": 2.5}, "In": {"coordination": 3.3, "bond_A": 2.031, "bader_charge_e": 1.61}, "N": {"coordination": 3.0, "bond_A": 1.848, "bader_charge_e": -2.2}}, "mean_stress_in_the_plane_GPa": -28.2}, "r²SCAN": {"a_A": 3.215, "c_A": 5.126}, "PBEsol": {"a_A": 3.214, "c_A": 5.057}, "LDA": {"a_A": 3.187, "c_A": 4.998}, "gap_eV": {"r²SCAN+rVV10": 2.37, "r²SCAN": 2.36, "PBEsol": 1.86, "LDA": 2.06, "HSE06": 3.11}, "last_filled_and_first_empty_levels'_shifts_from_the_wurtzite_phase_eV": {"HSE06": [0.34, 0.21]}}}, "r²SCAN+rVV10_structure_of_the_wurtzite_phase": {"cell_A": [[9.628, 0.0, 0.0], [0.0, 11.117, 0.0], [0.0, 0.0, 10.516]], "fractional_positions": {"Al": "0.9978 0.0098 0.9964; 0.1628 0.2462 0.9992; 0.9968 0.1604 0.2461; 0.9933 0.0079 0.4997; 0.1551 0.2511 0.5005; 0.9944 0.1678 0.7482; 0.1580 0.4127 0.7507; 0.9951 0.6736 0.2612; 0.1584 0.9257 0.2529; 0.9909 0.4979 0.5099; 0.9924 0.6667 0.7433; 0.1568 0.9208 0.7502; 0.3312 0.1673 0.2566; 0.5060 0.4108 0.2510; 0.5094 0.2499 0.4895; 0.3355 0.4948 0.0017; 0.5041 0.7452 0.9948; 0.5065 0.9205 0.2565; 0.5132 0.7525 0.5057; 0.5078 0.9131 0.7441; 0.8322 0.2469 0.9911; 0.6713 0.1622 0.2576; 0.6742 0.9991 0.4993; 0.8334 0.2478 0.5034; 0.6737 0.1623 0.7391; 0.8325 0.4137 0.7452; 0.6633 0.4997 0.9941; 0.8383 0.9221 0.2580; 0.6737 0.5009 0.5055; 0.8315 0.7519 0.5045; 0.6738 0.6689 0.7456; 0.8378 0.9199 0.7410", "In": "0.1630 0.4106 0.2507; 0.9957 0.4925 0.9929; 0.1585 0.7539 0.0036; 0.1599 0.7554 0.4989; 0.3357 0.9941 0.0070; 0.5056 0.2524 0.0095; 0.3373 0.0024 0.4950; 0.3307 0.1654 0.7445; 0.5071 0.4133 0.7485; 0.3385 0.6710 0.2438; 0.3360 0.4944 0.4980; 0.3335 0.6718 0.7548; 0.6696 0.9991 0.0015; 0.8304 0.4105 0.2554; 0.8303 0.7548 0.9988; 0.6670 0.6681 0.2543", "N": "0.9967 0.0014 0.1832; 0.1635 0.2301 0.1820; 0.9940 0.1688 0.4331; 0.1444 0.4120 0.4508; 0.9991 0.0067 0.6824; 0.1463 0.2545 0.6816; 0.9986 0.1721 0.9338; 0.1810 0.4051 0.9352; 0.9963 0.5201 0.1921; 0.1501 0.7625 0.2083; 0.9803 0.6565 0.4413; 0.1463 0.9331 0.4291; 0.9967 0.4996 0.6934; 0.1469 0.7597 0.7004; 0.9957 0.6632 0.9174; 0.1497 0.9300 0.9290; 0.3354 0.0000 0.2148; 0.5035 0.2432 0.2130; 0.3299 0.1895 0.4377; 0.5239 0.4124 0.4327; 0.3331 0.9786 0.6973; 0.5176 0.2382 0.6688; 0.3229 0.1722 0.9448; 0.4993 0.4294 0.9462; 0.3487 0.4873 0.1834; 0.5068 0.7732 0.1715; 0.3529 0.6782 0.4470; 0.5217 0.9097 0.4360; 0.3163 0.4908 0.6965; 0.5186 0.7544 0.6840; 0.3426 0.6585 0.9592; 0.5031 0.8988 0.9224; 0.6706 0.0008 0.2064; 0.8320 0.2322 0.1773; 0.6735 0.1631 0.4393; 0.8316 0.4122 0.4585; 0.6704 0.9985 0.6835; 0.8340 0.2488 0.6856; 0.6775 0.1715 0.9191; 0.8129 0.4057 0.9284; 0.6540 0.4928 0.1742; 0.8465 0.7638 0.2012; 0.6706 0.6647 0.4564; 0.8367 0.9170 0.4426; 0.6840 0.5090 0.6839; 0.8340 0.7547 0.6870; 0.6559 0.6581 0.9285; 0.8506 0.9285 0.9201"}}, "run_times": ["one phase's search with PET-MAD, and its r²SCAN+rVV10 relaxations in our DFT code (96 atoms): 189 s on 4 vCPUs (AMD EPYC).", "one phase's search with PET-MAD, and its r²SCAN+rVV10 relaxations in our DFT code (96 atoms): 113 s on 8 vCPUs (AMD EPYC).", "one phase's r²SCAN+rVV10 relaxations in our DFT code as a clamped film, with starts and steps from PET-MAD (96 atoms): 171 s on 8 vCPUs (AMD EPYC).", "one route's r²SCAN+rVV10 relaxations and elastic bands in our DFT code, with starts and steps from PET-MAD (96 atoms): 1,110 s on 8 vCPUs (Intel Xeon).", "r²SCAN+rVV10 single points in our DFT code, with a search for lower electronic states and Bader charges (96 atoms): 466 s on 8 vCPUs (AMD EPYC 9755).", "the phases, bands and saddle relaxed again in r²SCAN, in our DFT code, with steps from PET-MAD (96 atoms): 1,235 s on 8 vCPUs (Intel Xeon).", "r²SCAN single points in our DFT code, with a search for lower electronic states (96 atoms): 151 s on 8 vCPUs (Intel Xeon).", "the phases, bands and saddle relaxed again in PBEsol, in our DFT code, with steps from PET-MAD (96 atoms): 449 s on 8 vCPUs (AMD EPYC).", "PBEsol single points in our DFT code, with a search for lower electronic states (96 atoms): 80 s on 8 vCPUs (Intel Xeon).", "the phases, bands and saddle relaxed again in LDA, in our DFT code, with steps from PET-MAD (96 atoms): 438 s on 8 vCPUs (Intel Xeon).", "LDA single points in our DFT code, with a search for lower electronic states (96 atoms): 57 s on 8 vCPUs (Intel Xeon).", "HSE06 single points in our DFT code, with a search for lower electronic states (96 atoms): 598 s on 16 vCPUs (Intel Xeon)."]}